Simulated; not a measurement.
{"material": "amorphous Sn₇₃In₂₇ oxide", "family": "amorphous oxide semiconductors", "design": {"base": "Sn", "second": "In", "second_percent": 27, "third": null, "third_percent": 0, "fourth": null, "fourth_percent": 0}, "nominal_atomic_percent": {"In": 9.42, "O": 65.1, "Sn": 25.48}, "method": "One cell of this glass, which learned potentials quenched from the melt and DFT then relaxed. One cell's values scatter about the glass's. Springs kept the hot anions from pairing. So fast a quench leaves more disorder than a real glass has, and the composition may really crystallise or unmix. VASP then calculated the cells in r²SCAN+rVV10 at one k-point, without spin. A cell counts as relaxed if no force is over 0.15 eV/Å. A learned potential proposes how the ions follow a strain or a field, and directions in which it slides are pinned. That can leave one cell's modulus a fifth too high. The moduli are Voigt's averages, an upper bound. Neighbours are counted within 1.32 times the cation's usual distance to its three nearest anions, and their means are over the cations. The mean bond length averages each kind of bond's median. The formation energy is from the elements' crystals and molecules, whose runs had their own cutoff and k-meshes, with no correction. The electrons' responses are plain r²SCAN's. ε∞ is from our DFT code, by perturbation theory on a 3×3×3 mesh, with the cells as VASP had relaxed them. The ions' part of κ is VASP's, with Born charges from a finite field at one k-point. The spectrum is VASP's, of independent electrons on a 3×3×3 mesh, with the empty bands raised by HSE06's shift. Tauc's line is fitted where α is 30,000 to 200,000 per cm, and no gap is given where it ends well below the cells' lowest transitions. The index is at 633 nm, from our DFT code's ε∞, with that spectrum's dispersion.", "check_against_measurements": {"summary": "Against measurements on dense films and bulk glasses of oxides and oxynitrides, this method's mean error, and its root-mean-square error in a change, were: density 1% low and 5% (45 cases); Young's modulus 18% low and 21% (29 cases); index 1% high and 3% (34 cases); dielectric constant κ 3% low and 37% (76 cases); Tauc gap 13% low and 23% (31 cases, and 1 with no value). Over amorphous materials of all sorts, they were 1% high and 2% for 50 bond lengths, and 1% high and 13% for 53 coordination numbers. No formation energy or thermal conductivity was compared. Those cases had ε∞ from VASP's finite field at one k-point, so the index and κ with our DFT code's ε∞ haven't been compared with measurements.", "properties": {"density": {"bar": "met", "least_change_taken_as_resolved": "12%"}, "Young's modulus": {"bar": "missed, with an error in a change of 21% (23% among films), against a bar of 11% and 64% for predicting no change", "least_change_taken_as_resolved": "26%"}, "refractive index": {"bar": "missed, with an error in a change of 4.1% among films, against a bar of 3.5% and 19% for predicting no change", "least_change_taken_as_resolved": "7%"}, "dielectric constant κ": {"bar": "missed, with an error in a change of 37% (45% among films), against a bar of 15% and 90% for predicting no change", "least_change_taken_as_resolved": "57%"}, "mean bond length": {"bar": "missed, with an error in a change of 2.7% among films, against a bar of 2% and 22% for predicting no change", "least_change_taken_as_resolved": "4%"}, "mean coordination number": {"bar": "missed, with an error in a change of 13% (15% among films), against a bar of 10% and 69% for predicting no change", "least_change_taken_as_resolved": "17%"}}}, "atoms_in_the_cell": {"In": 8, "O": 64, "Sn": 26}, "density_g_per_cm3": 6.916, "youngs_modulus_gpa": 123.032, "mean_coordination": 6.0, "mean_bond_length_angstrom": 2.089, "formation_energy_ev_per_atom": -1.759, "static_dielectric_constant": 18.832, "refractive_index": 2.212, "bulk_modulus_gpa": 133.752, "shear_modulus_gpa": 45.679, "electronic_dielectric_constant": 4.593, "hse06_gap_between_levels_at_gamma_ev": 1.876, "failures": [], "structure_from_the_learned_potential": {"cubic_cell_side_angstrom": 10.689, "positions_angstrom": {"In": [[5.244, 6.178, 0.193], [3.864, 3.852, 5.449], [0.873, 0.249, 0.254], [3.246, 6.626, 7.778], [8.378, 2.89, 0.171], [3.059, 4.216, 1.99], [7.787, 9.905, 10.301], [4.252, 10.145, 9.826]], "O": [[4.381, 5.444, 9.047], [1.798, 3.852, 8.867], [5.813, 9.046, 0.076], [7.502, 10.05, 1.835], [1.882, 5.536, 3.121], [4.093, 3.083, 3.48], [1.332, 3.189, 4.207], [10.073, 10.051, 1.472], [1.143, 6.306, 8.407], [1.192, 3.692, 1.145], [9.589, 1.976, 4.375], [7.9, 4.808, 0.96], [6.809, 3.443, 9.527], [7.14, 3.635, 3.601], [5.104, 5.31, 6.442], [3.509, 8.171, 9.333], [3.176, 9.129, 4.139], [2.35, 2.709, 6.628], [2.436, 5.321, 6.2], [2.757, 9.99, 0.753], [4.743, 4.182, 0.825], [4.684, 0.277, 2.664], [2.562, 5.926, 0.357], [9.525, 9.691, 8.83], [5.301, 10.493, 6.102], [9.401, 1.879, 1.721], [7.221, 0.859, 4.155], [10.567, 0.25, 6.447], [6.029, 8.621, 4.094], [4.125, 7.913, 6.381], [6.782, 6.168, 9.361], [10.399, 6.249, 0.49], [5.949, 0.683, 9.353], [6.463, 2.048, 1.27], [3.471, 1.664, 10.315], [5.812, 2.545, 5.638], [7.463, 6.151, 4.654], [1.383, 8.051, 2.061], [1.549, 1.361, 1.997], [4.3, 6.093, 4.004], [0.732, 8.601, 10.2], [7.957, 2.194, 7.219], [1.538, 8.928, 6.869], [8.506, 7.948, 0.184], [6.464, 6.83, 1.884], [4.767, 2.791, 8.139], [9.753, 8.093, 6.455], [10.455, 2.837, 6.869], [7.629, 10.517, 7.193], [8.662, 1.121, 9.839], [10.169, 5.4, 5.824], [8.904, 9.546, 4.427], [9.268, 6.699, 8.382], [0.61, 10.607, 3.896], [1.062, 7.526, 4.602], [4.053, 7.736, 1.738], [0.795, 1.15, 9.093], [9.681, 4.482, 3.143], [2.7, 0.719, 5.089], [6.959, 7.839, 6.494], [9.402, 7.039, 2.95], [9.73, 4.236, 9.735], [7.687, 4.674, 6.859], [3.426, 0.194, 7.963]], "Sn": [[0.11, 5.899, 3.966], [7.911, 3.015, 5.391], [2.49, 7.958, 0.35], [8.51, 6.489, 6.5], [3.37, 9.79, 6.212], [0.846, 1.703, 5.461], [2.607, 2.003, 8.509], [8.612, 6.003, 10.137], [2.679, 0.103, 3.066], [2.803, 7.309, 3.442], [8.924, 0.302, 2.99], [10.152, 8.062, 1.334], [5.275, 2.516, 10.395], [6.02, 4.672, 8.128], [7.816, 5.535, 2.79], [5.871, 8.857, 2.091], [0.146, 2.852, 2.663], [6.052, 1.265, 7.36], [9.464, 0.893, 8.005], [0.049, 8.174, 8.294], [5.588, 6.92, 5.26], [0.139, 9.225, 5.266], [5.783, 1.977, 3.197], [0.928, 4.958, 10.288], [7.124, 9.695, 5.46], [0.891, 4.478, 7.11]]}}, "structure_relaxed_by_dft": {"cubic_cell_side_angstrom": 10.648, "positions_angstrom": {"In": [[5.21, 6.184, 0.182], [3.819, 3.847, 5.396], [0.858, 0.274, 0.25], [3.22, 6.6, 7.743], [8.364, 2.889, 0.162], [3.047, 4.183, 1.965], [7.752, 9.872, 10.246], [4.239, 10.1, 9.786]], "O": [[4.342, 5.412, 9.015], [1.81, 3.848, 8.834], [5.783, 8.983, 0.066], [7.481, 10.007, 1.814], [1.863, 5.508, 3.083], [4.058, 3.034, 3.447], [1.324, 3.214, 4.209], [10.038, 10.022, 1.464], [1.128, 6.285, 8.384], [1.174, 3.675, 1.124], [9.56, 1.973, 4.364], [7.863, 4.787, 0.949], [6.787, 3.416, 9.481], [7.115, 3.629, 3.583], [5.075, 5.275, 6.411], [3.494, 8.136, 9.295], [3.165, 9.087, 4.124], [2.342, 2.698, 6.596], [2.396, 5.307, 6.16], [2.745, 9.965, 0.76], [4.741, 4.174, 0.821], [4.691, 0.244, 2.653], [2.556, 5.91, 0.368], [9.505, 9.666, 8.795], [5.283, 10.445, 6.071], [9.363, 1.875, 1.715], [7.206, 0.837, 4.144], [10.53, 0.242, 6.414], [6.006, 8.578, 4.085], [4.104, 7.873, 6.347], [6.747, 6.147, 9.304], [10.35, 6.217, 0.513], [5.94, 0.673, 9.326], [6.453, 2.024, 1.284], [3.459, 1.662, 10.294], [5.782, 2.531, 5.59], [7.435, 6.123, 4.646], [1.373, 8.036, 2.071], [1.558, 1.382, 1.994], [4.276, 6.029, 3.989], [0.726, 8.564, 10.167], [7.915, 2.176, 7.187], [1.537, 8.895, 6.854], [8.466, 7.925, 0.175], [6.439, 6.812, 1.879], [4.741, 2.769, 8.097], [9.708, 8.061, 6.422], [10.401, 2.809, 6.86], [7.605, 10.454, 7.188], [8.657, 1.124, 9.808], [10.104, 5.355, 5.803], [8.879, 9.491, 4.396], [9.231, 6.686, 8.355], [0.615, 10.555, 3.86], [1.068, 7.482, 4.606], [4.034, 7.715, 1.746], [0.809, 1.159, 9.046], [9.635, 4.468, 3.122], [2.699, 0.721, 5.055], [6.914, 7.803, 6.492], [9.358, 7.024, 2.954], [9.699, 4.225, 9.663], [7.655, 4.648, 6.843], [3.418, 0.191, 7.933]], "Sn": [[0.108, 5.87, 3.957], [7.894, 3.032, 5.378], [2.475, 7.936, 0.358], [8.466, 6.468, 6.489], [3.36, 9.75, 6.182], [0.851, 1.699, 5.436], [2.624, 2.01, 8.475], [8.569, 5.986, 10.096], [2.678, 0.09, 3.033], [2.792, 7.266, 3.43], [8.893, 0.3, 2.973], [10.105, 8.037, 1.334], [5.268, 2.499, 10.383], [5.977, 4.642, 8.098], [7.778, 5.524, 2.774], [5.839, 8.846, 2.091], [0.146, 2.85, 2.656], [6.027, 1.252, 7.324], [9.442, 0.91, 7.97], [0.055, 8.153, 8.257], [5.563, 6.882, 5.239], [0.143, 9.186, 5.237], [5.772, 1.966, 3.21], [0.922, 4.951, 10.244], [7.113, 9.645, 5.449], [0.863, 4.465, 7.096]]}}, "run_times": ["r²SCAN response to a field in our DFT code, 4 runs (98 to 103 atoms): 28 to 31 s each on one H100."]}